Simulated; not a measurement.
{"formula": "Mg3Sc2UN6", "space_group": "C2/m", "property": "Bader charges", "method": {"name": "r²SCAN, with Bader's analysis of the density", "program": "our DFT code", "known_error": "In our tests on over 100 crystals, our DFT code's and VASP's mean charges of an element differed by 0.01 e in the median, and by about 0.3 e at most, in perchlorates, where our DFT code's match a calculation with all the electrons."}, "notes": ["A Bader charge is not an oxidation state: in a salt it's usually smaller, and in an alloy it also counts how the atoms share the space.", "Our own script averages the atoms' charges, and gives any maximum of the density on a bond between two like atoms of a non-metal or metalloid to those atoms.", "The values leave out spin–orbit coupling.", "The remaining notes are on the crystal's structure and ground state.", "In our tests against measurement, r²SCAN bound U₂N₃ too strongly, by 0.12 to 0.15 eV per atom, though it had UN's formation energy right.", "The gap in r²SCAN is typically 20 to 30% too narrow, by our tests.", "With spin–orbit coupling a gap in r²SCAN is usually too narrow, so it needn't be nearer the real one than the gap without."], "values": {"mean_charges_e": {"Mg": 1.71, "Sc": 1.9, "U": 2.44, "N": -1.9}, "mean_basin_volumes_Å3": {"Mg": 5.0, "Sc": 8.6, "U": 14.3, "N": 15.3}}, "structure": {"cell": {"a": 5.587, "b": 9.693, "c": 5.438, "beta": 109.87}, "sites": [["Mg", "2a", 0, 0, 0], ["Mg", "4g", 0, 0.3284, 0], ["Sc", "4h", 0, 0.1664, 0.5], ["U", "2d", 0, 0.5, 0.5], ["N", "4i", 0.2531, 0, 0.7328], ["N", "8j", 0.2429, 0.3366, 0.739]], "relaxed_in": "r²SCAN", "starting_structure": "a calculated one from the Alexandria database"}, "ground_state": {"method": "r²SCAN", "program": "our DFT code", "energy_above_hull_meV_per_atom": 31, "magnetic_order": "none"}, "run_times": {"this_property": ["Our DFT code, r²SCAN single point with Bader charges (12 atoms, 288 k-points): 44 s on 4 vCPUs (Intel Xeon)."]}}